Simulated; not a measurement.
{"formula": "C16H12N2O8Zn", "space_group": "Fdd2", "property": "orbital make-up of the electronic states", "method": {"name": "r²SCAN+rVV10, with Löwdin's projections of the states", "program": "our DFT code", "known_error": "In our tests on 61 crystals, our DFT code and VASP agreed within 0.05 eV on a centre and 1 point on a share nine times in ten, but another choice of orbitals often changes a share by 10 to 60% of itself, and typically moves a centre by 0.1 eV, or by 0.3 for an early metal's d and 0.7 for a metal's p."}, "notes": ["Our DFT code projects the states on free atoms' orbitals, made orthogonal by Löwdin's method, and our own script averages over energy, so counts and shares are approximate.", "A shell's centre is the mean energy of the middle 80% of its filled states, over all its element's atoms, and its marks are the means around their 10% and 90% points. Its count includes its share of the bonds, so a formally empty shell has one too.", "In our tests against measurement (in arXiv:1505.05245 and arXiv:2007.11150), r²SCAN put the d states of Zn and Cd 1.6 to 3.2 eV too high.", "Energies are from the valence-band top, and states are counted down to −12 eV, or −17 for Zn 3d. A shell may have gaps between its marks, so its centre is a mean and needn't be a level. Weight in a distant band can pull a mark far out, and the centre too.", "The shares of the highest filled and the lowest empty state are means over any states that are degenerate with them. Those within 0.3 eV can differ, since a flatter band nearby can outweigh that state.", "The rest of the states lies in shells that aren't named, such as most elements' outer s, or in no orbital, as between the atoms. Most metals' empty p shells aren't projected on, so their neighbours' counts and shares take in part of that weight.", "The remaining notes are on the crystal's structure and ground state.", "The gap in r²SCAN+rVV10 is typically 20 to 30% too narrow, by our tests."], "caution": "Some of these results are doubtful; see the notes after them.", "values": {"filled_shells": {"N 2p": {"electrons_per_atom": 2.9, "centre_eV": -6.21, "lower_mark_eV": -11.1, "upper_mark_eV": -2.0}, "H 1s": {"electrons_per_atom": 0.7, "centre_eV": -5.24, "lower_mark_eV": -9.4, "upper_mark_eV": -3.0}, "Zn 3d": {"electrons_per_atom": 9.9, "centre_eV": -3.77, "lower_mark_eV": -5.5, "upper_mark_eV": -2.0}, "C 2p": {"electrons_per_atom": 2.6, "centre_eV": -5.1, "lower_mark_eV": -9.8, "upper_mark_eV": -1.5}, "O 2p": {"electrons_per_atom": 4.8, "centre_eV": -2.53, "lower_mark_eV": -6.4, "upper_mark_eV": -0.1}}, "shares_within_0.3_eV_of_the_valence_band_top_percent": {"O 2p": 88, "C 2p": 8, "Zn 3d": 1, "the rest": 2}, "shares_within_0.3_eV_of_the_conduction_band_bottom_percent": {"C 2p": 67, "N 2p": 16, "O 2p": 13, "H 1s": 2, "the rest": 3}, "shares_of_the_highest_filled_state_percent": {"O 2p": 88, "C 2p": 10, "the rest": 2}, "shares_of_the_lowest_empty_state_percent": {"C 2p": 65, "N 2p": 17, "O 2p": 14, "H 1s": 2, "the rest": 3}}, "structure": {"cell": {"a": 12.28, "b": 34.5, "c": 7.14}, "sites": [["N", "16b", 0.0591, 0.1738, 0.0018], ["H", "16b", -0.0035, 0.2685, 0.4813], ["H", "16b", 0.0047, 0.2111, 0.211], ["H", "16b", 0.0391, 0.1515, 0.2687], ["H", "16b", 0.0765, 0.069, 0.8217], ["H", "16b", 0.0879, 0.125, 0.6005], ["H", "16b", 0.1289, 0.2256, 0.1019], ["Zn", "8a", 0, 0, 0.3109], ["C", "16b", 0.0481, 0.2134, 0.0792], ["C", "16b", 0.0536, 0.074, 0.2046], ["C", "16b", 0.0513, 0.144, 0.1229], ["C", "16b", 0.0585, 0.106, 0.0623], ["C", "16b", 0.0715, 0.0986, 0.8718], ["C", "16b", 0.0736, 0.1672, 0.8162], ["C", "16b", 0.079, 0.1295, 0.7496], ["C", "16b", 0.0895, 0.1999, 0.6778], ["O", "16b", 0.0464, 0.0399, 0.1346], ["O", "16b", 0.0531, 0.1949, 0.5188], ["O", "16b", 0.0581, 0.0822, 0.373], ["O", "16b", 0.1048, 0.4784, 0.9877]], "relaxed_in": "r²SCAN+rVV10", "starting_structure": "a measured one from the Crystallography Open Database"}, "ground_state": {"method": "r²SCAN+rVV10", "program": "our DFT code", "energy_above_hull_meV_per_atom": 218, "magnetic_order": "none"}, "notes_on_the_results": {"notes": ["What a shell has below the lowest energy that is counted, as in the 2s bands of N, O and F, is left out, so its count can be short. That limit may run through a band here, so the marks and centres of N 2p may depend on it."]}, "run_times": {"this_property": ["Our DFT code, r²SCAN+rVV10 single point with density of states (78 atoms, 4×4×4 k-mesh, 9×9×9 k-mesh for the density of states): 9.1 min on 16 vCPUs (AMD EPYC)."]}}